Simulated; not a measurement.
{"formula": "Ca2CoO4", "space_group": "Immm", "property": "altermagnetism and spin splitting", "method": {"name": "r²SCAN+U (U = 2.3 eV on Co)", "program": "dft", "known_error": "Its classing of a given order agreed with a second analysis for all 137 antiferromagnets in our tests, so it is as sure as the calculated order and structure."}, "notes": ["These values belong to the calculated collinear order, which may well not be the real one, and another order would have others.", "In the calculated order, spins are opposed in all of the Co–Co pairs at 3.67 Å and in none at 3.71 Å. The real crystal's pattern can be another.", "The remaining notes are on the crystal's structure and ground state.", "r²SCAN+U can choose the wrong magnetic order, or give one to a crystal that really has none.", "With a U, an order of the d orbitals can distort a crystal far more than it really does."], "caution": "The crystal's structure or ground state is in some doubt; see the notes after the results.", "values": {"is_altermagnet": false, "largest_spin_moment_within_a_sphere_μB": 1.17}, "structure": {"cell": {"a": 3.671, "b": 3.715, "c": 11.67}, "sites": [["Ca", "4i", 0, 0, 0.3574], ["Co", "2a", 0, 0, 0], ["O", "2b", 0, 0.5, 0.5], ["O", "2d", 0.5, 0, 0.5], ["O", "4i", 0, 0, 0.1622]], "relaxed_in": "r²SCAN+U (U = 2.3 eV on Co)", "starting_structure": "a calculated one from the Alexandria database"}, "ground_state": {"method": "r²SCAN+U", "program": "dft", "energy_above_hull_meV_per_atom": 76, "magnetic_order": "antiferromagnetic", "kind_of_order_is_decided_in_this_method": false}, "notes_on_the_results": {"notes": ["It isn't an altermagnet, since a translation takes one spin's atoms to the other's, which makes the two spins' bands the same at every k-point. None of the orders that were searched is one.", "The remaining notes are on the crystal's structure and ground state.", "The crystal's structure is within 0.1 Å of space group I4/mmm.", "The crystal's relaxation began in space group I4/mmm with 7 atoms in the primitive cell, and didn't keep that symmetry.", "Another structure of this formula, one built by analogy with a form of Ca₂MnO₄, in space group I4_1/acd, lies 26 meV per atom below the crystal.", "The magnetic order is undecided, since the lowest states are too close to rank with confidence.", "The crystal comes out as a metal with its U, which suits insulators: a U favours moments, and an order of charges or orbitals that would open a gap can be missed."]}}